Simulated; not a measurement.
{"formula": "BaNi3FeO8", "space_group": "C2/m", "property": "dielectric response", "method": {"name": "r²SCAN+U (U = 2.4 eV on Ni and 2.5 eV on Fe) finite displacements for the vibrations and the Born charges, by forces and Berry phases, and PBEsol+U (U = 3.5 eV on Fe and 6.2 eV on Ni) perturbation theory for the electronic permittivity, at 0 K, in its magnetic order", "program": "dft", "known_error": "In our tests on magnetic insulators, nearly all with a U, PBEsol's electronic permittivity on its own structures was typically 17% above the measured one (17 crystals, whose mean errors ran from 5 to 40%), and in CrN, where it stood in as it does here, both permittivities were about 35% above those of one measured film."}, "notes": ["The indices and the reflectance, at normal incidence, hold well below the gap and above the vibrations, and the polarisability is by Clausius and Mossotti's relation. A single permittivity is a mean over directions, and the single index and the reflectance follow from the mean electronic permittivity. The principal indices are listed lowest first, and the birefringence is their spread.", "Tensors have x along a and y in the plane of a and b, and a Born tensor is that of the atom at its site's listed position, with a row for each direction of the field. An element's sites are numbered in the structure's order.", "The listed frequencies are harmonic, at Γ and transverse, with each degenerate set given once. Stability away from Γ wasn't calculated.", "The remaining notes are on the crystal's structure and ground state.", "In our tests on oxides, the gap in r²SCAN with a U missed measured ones by 0.5 eV on average, and was about as often too wide as too narrow.", "r²SCAN+U can choose the wrong magnetic order, or give one to a crystal that really has none.", "With a U, an order of the d orbitals can distort a crystal far more than it really does."], "caution": "Some of these results are doubtful; see the notes after them.", "structure": {"cell": {"a": 10.076, "b": 5.657, "c": 7.162, "beta": 118.02}, "sites": [["Ba", "2a", 0, 0, 0], ["Ni", "2c", 0, 0, 0.5], ["Ni", "4f", 0.25, 0.25, 0.5], ["Fe", "2d", 0, 0.5, 0.5], ["O", "4i", 0.2361, 0, 0.6626], ["O", "4i", 0.272, 0, 0.3433], ["O", "8j", 0.0395, 0.2377, 0.3478]], "relaxed_in": "r²SCAN+U (U = 2.4 eV on Ni and 2.5 eV on Fe)", "starting_structure": "a calculated one, made by putting other elements into a structure from the Materials Project or the Crystallography Open Database and relaxing it with the learned potential PET-OMat"}, "values": {"static_permittivity": 12.8, "electronic_permittivity": 6.48, "ionic_permittivity": 6.34, "refractive_index": 2.55, "principal_refractive_indices": [1.822, 2.798, 2.882], "birefringence": 1.06, "reflectance_below_the_gap": 0.19, "electronic_polarisability_Å3_per_formula_unit": 27.8, "static_permittivity_tensor": [[14.3, 0, 0], [0, 17.6, 0], [0, 0, 6.61]], "electronic_permittivity_tensor": [[7.83, 0, -0.04], [0, 8.31, 0], [-0.04, 0, 3.32]], "born_charges_e": [{"site": "Ba", "mean": 2.85, "tensor": [[1.76, 0, 0.07], [0, 1.98, 0], [0.03, 0, 4.8]]}, {"site": "Ni1", "mean": 2.17, "tensor": [[3.45, 0, -0.35], [0, 2.52, 0], [-0.24, 0, 0.55]]}, {"site": "Ni2", "mean": 2.41, "tensor": [[2.51, 0.04, 0.62], [0.33, 4.15, 0.3], [0.13, 0.1, 0.57]]}, {"site": "Fe", "mean": 3.66, "tensor": [[5.23, 0, -0.29], [0, 4.82, 0], [-0.04, 0, 0.93]]}, {"site": "O1", "mean": -1.65, "tensor": [[-1.5, 0, 0.14], [0, -2.86, 0], [0.11, 0, -0.59]]}, {"site": "O2", "mean": -1.75, "tensor": [[-1.59, 0, 0.02], [0, -2.64, 0], [-0.15, 0, -1.02]]}, {"site": "O3", "mean": -1.68, "tensor": [[-2.32, -0.08, -0.25], [-0.15, -1.66, -0.2], [0.01, -0.17, -1.05]]}], "infrared_active_frequencies_cm-1": [57, 68, 147, 168, 223, 224, 243, 259, 259, 329, 371, 402, 436, 511, 520, 529, 543, 545, 551, 564, 568, 568, 580, 636], "permittivity_that_each_adds": [1.49, 0.7, 0.96, 0.02, 0.18, 0.49, 0.18, 0.0, 0.02, 0.43, 0.03, 0.02, 0.0, 0.06, 0.58, 0.01, 0.63, 0.08, 0.32, 0.01, 0.04, 0.04, 0.01, 0.06], "other_optical_frequencies_cm-1": [332, 389, 436, 445, 448, 475, 486, 488, 543, 563, 578, 632], "highest_polar_longitudinal_frequency_cm-1": 654}, "ground_state": {"method": "r²SCAN+U", "program": "dft", "energy_above_hull_meV_per_atom": 59, "magnetic_order": "antiferromagnetic"}, "notes_on_the_results": {"notes": ["Perturbation theory here doesn't take r²SCAN with spin, so the electronic permittivity is PBEsol+U's, on the same structure. HSE06 gave no electronic permittivity. In HSE06 the crystal doesn't keep its magnetic order. So PBEsol stood in for HSE06, with a U of 3.5 eV on Fe and 6.2 eV on Ni. In our tests PBEsol+U's value was 8 to 34% above HSE06's in seven magnets, and 81% in one with a narrow gap, so it doesn't compare well with another crystal's in HSE06.", "Of the 6.34 that the ions add to the mean permittivity, 1.49 comes from the vibration at 57 cm⁻¹ (kinetic energy 71% Ba, 16% Ni and 11% O), 0.96 from that at 147 cm⁻¹ (62% Ba, 23% Ni and 14% O) and 0.70 from that at 68 cm⁻¹ (71% Ba and 17% Ni). The polar vibrations' mean frequency, weighted by what each adds and taken over inverse squares, is 97 cm⁻¹.", "The lowest optical vibration's kinetic energy is 71% Ba, 16% Ni and 11% O, and the highest one's 62% O and 38% Ni.", "With so narrow a gap the electronic permittivity can be far off.", "The structure's symmetry forbids piezoelectricity.", "For comparison, the crystal was relaxed again and calculated wholly in PBEsol, with a U of 3.5 eV on Fe and 6.2 eV on Ni. Its volume there is 1.0% smaller. Its gap on the k-mesh is then 0.62 eV. That gives a mean electronic permittivity of 6.74 and a static one of 13.4, with the lowest vibration at 60 cm⁻¹. That relaxation, and any run in PBEsol with phonons or Berry phases, count in this record's times, but not in its values.", "The remaining notes are on the crystal's structure and ground state.", "The crystal's relaxation began in space group R-3m with 13 atoms in the primitive cell, and didn't keep that symmetry."]}, "run_times": {"this_property": ["r²SCAN+U finite-difference Γ-point phonons with their ground state (26 atoms, 72 k-points, spin-polarised): 34 min on 16 vCPUs (Intel Xeon).", "r²SCAN+U single point with Berry-phase polarisation, 24 runs (26 atoms, 7×7×7 k-mesh, spin-polarised): 1.7 to 7.6 min each on 16 vCPUs, summing to 1.8 h.", "HSE06 single point (26 atoms, 24 k-points, spin-polarised): 21 min on 16 vCPUs (Intel Xeon).", "PBEsol+U single point, 2 runs (26 atoms, 30 k-points, spin-polarised): 21 to 27 s each on 4 vCPUs (AMD EPYC).", "PBEsol+U single point, 2 runs (26 atoms, 120 k-points, spin-polarised): 23 to 28 s each on 16 vCPUs.", "PBEsol+U search for the lowest filling of the orbitals (26 atoms, 9 k-points, spin-polarised, light settings): 3.1 min on 4 vCPUs (AMD EPYC).", "PBEsol+U single point with band energies, 5 runs (26 atoms, 120 k-points, spin-polarised): from 16 s (bands at 25 k-points) to 90 s (bands at 146 k-points) on 16 vCPUs, summing to 3.9 min.", "PBEsol+U DFPT permittivity and Born charges with their ground state (26 atoms, 120 k-points, further k-points of its own for the field's response, spin-polarised): 3.7 min on 16 vCPUs (Intel Xeon).", "PBEsol+U relaxation (26 atoms, 50 k-points, spin-polarised, 8 steps): 27 s on 16 vCPUs (AMD EPYC).", "PBEsol+U DFPT Γ-point phonons, permittivity and Born charges with their ground state (26 atoms, 120 k-points, further k-points of its own for the field's response, spin-polarised): 12 min on 16 vCPUs (Intel Xeon).", "Together these used 49 vCPU-hours."]}}